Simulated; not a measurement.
{"formula": "Mg2HgZnS4", "space_group": "I-42m", "property": "point defect", "of": {"defect": "Li on Hg's site"}, "method": {"name": "HSE06 supercell at one k-point, with the atoms held where r²SCAN left them after a search in PBEsol, and corrected for its size", "program": "VASP 6.6.1, with our DFT code for the band gap and the permittivities, and pydefect 0.10.1 for the correction", "known_error": "Only two deep acceptors' levels were checked, which were 0.06 and 0.13 eV deeper than measured; it binds localised holes less deeply than our study in r²SCAN, by up to 2 eV in the widest gaps."}, "notes": ["Charges from +1 to −1 were calculated, in a supercell of 48 atoms whose images lie 10.6 Å apart. There, at one mean-value k-point, away from Γ, VASP relaxed ten defect structures with PBEsol, and then, with r²SCAN, the best at each charge that the defect held. A relaxation stops, often at its first step in the second functional, once it is predicted to gain under 4 meV more in the first or 8 meV in the second, and that gain is counted. One that runs out of steps may have up to 50 meV left. The size correction (after Kumagai and Oba) uses a static permittivity of 9.2 to 9.3 by axis.", "VASP then ran HSE06 on three of the defect's structures and on the perfect cell, with the atoms held. Those are the states that were stable in r²SCAN or might become so, and the hybrid hasn't tested any other charge. The valence-band top is the perfect cell's highest level, moved by r²SCAN's step from its k-point to the true top, and the gap of 2.8 eV is HSE06's by our DFT code. These values leave out spin–orbit coupling, which hardly changes the ground state's gap.", "This Li has no valence electron left to give once the defect's charge is −1, so at +1 the further holes are on the host's atoms. Only the nearest neighbours are listed, so longer bonds may be left out.", "The remaining notes are on the crystal's structure and ground state.", "The gap in r²SCAN is typically 20 to 30% too narrow, by our tests."], "caution": "Some of these results are doubtful; see the notes after them.", "values": {"host_band_gap_eV": 2.79, "stable_charges": null, "transition_levels": [{"charges": "+1/-1", "above_valence_band_eV": null, "below_conduction_band_eV": null}]}, "structure": {"cell": {"a": 5.691, "c": 11.155}, "sites": [["Mg", "4d", 0, 0.5, 0.25], ["Hg", "2a", 0, 0, 0], ["Zn", "2b", 0, 0, 0.5], ["S", "8i", 0.2326, 0.2326, 0.374]], "relaxed_in": "r²SCAN", "starting_structure": "a calculated one from the Alexandria database"}, "ground_state": {"method": "r²SCAN", "program": "our DFT code", "energy_above_hull_meV_per_atom": 29, "magnetic_order": "none"}, "notes_on_the_results": {"notes": ["As the Fermi level rises through the gap, the defect's charge seems to go from +1 to −1. (+1/−1) isn't settled: at a charge of 0, the study in r²SCAN, with self-interaction taken out, traps its hole, and the hybrid binds it less than that study does, and by under 0.6 eV if at all, on a structure from that study. Whatever that state's energy, the charges +1 and −1 cross 0.43 eV above the valence-band top and 2.36 eV below the conduction-band bottom, so the acceptor level is at least that deep. The charge of +1 may not be stable at all, since the state at a charge of 0 may lie lower.", "Counting from the valence-band top, the study from r²SCAN's energies, in the same gap, has (0/−1) at 0.63 eV. That study's energy at a charge of 0 isn't plain r²SCAN's, whose self-interaction tends to spread a carrier. The trapped hole's energy is taken from its orbital, as calculated in the same structure without that carrier.", "At a charge of −1, it has 4 S at 2.48 Å, where Hg had 4 S at 2.57 Å. At a charge of +1, it has 4 S at 2.32 to 2.45 Å, where Hg had 4 S at 2.57 Å, and lies 0.4 Å off the site, and 2 S atoms have moved 1.0 to 1.1 Å off their sites, and two S have formed a bond of 2.12 Å.", "With self-interaction taken out, the study in r²SCAN traps a hole 0.63 eV from the valence-band top, at a charge of 0. Methods can differ by half an eV or more on such a carrier, even on one structure.", "These further numbers aren't settled. A state at a charge of 0 isn't counted, since a carrier is bound less than in r²SCAN with its self-interaction taken out. If it is counted, then by HSE06's own states, at +1, 0 and −1, the metastable (0/−1) lies 0.22 eV above the valence-band top. The energy of so spread a hole depends on the cell. At its one k-point, the perfect crystal's highest filled level lies 0.08 eV below the valence-band top, and the hole gains up to 0.12 eV by exchange with itself.", "No starting structure put a second hole into the first one's distortion, so a state with two may lie lower than any here, which would deepen its level or add one.", "HSE06 often makes so wide a gap too narrow, by a few tenths of an eV or, in the widest, by over 2 eV, so levels may lie further from one edge or both than is given, and one just inside the true gap may be missed."]}, "run_times": {"this_property": ["Our DFT code, r²SCAN single point (8 atoms, 75 k-points): 4 s on 4 vCPUs (AMD EPYC).", "Our DFT code, HSE06 single point (8 atoms, 75 k-points): 25 s on 16 vCPUs (AMD EPYC).", "Our DFT code, r²SCAN single point with band energies (8 atoms, 5×5×5 k-mesh, bands at 4 k-points): 6 s on 4 vCPUs (AMD EPYC).", "Our DFT code, r²SCAN DFPT Γ-point phonons, permittivity and Born charges with their ground state (8 atoms, 75 k-points, further k-points of its own for the field's response): 23 s on 16 vCPUs (AMD EPYC).", "pydefect, finite-size charge corrections, 15 runs: 2 to 4 s each on 4 vCPUs, summing to 39 s.", "Its runs, timed or not, include those on the perfect crystal, and the semilocal search for the defect's structures."]}}